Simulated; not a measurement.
{"formula": "Ga2AsP", "space_group": "P-4m2", "property": "phonon-limited carrier mobility", "of": {"carriers": "electrons"}, "method": {"name": "Iterated Boltzmann equation with all phonons and electron–phonon matrix elements in PBEsol at the structure given, dipoles and quadrupoles included, on bands that our own script fitted to HSE06's, without spin–orbit coupling", "program": "ABINIT 10.8.3, and our DFT code for HSE06's bands", "known_error": "It leaves out defects, dopants and two-phonon scattering, and in our tests on ten mobilities it gave 0.7 to 3.2 times the measured value, and typically 1.7 times."}, "notes": ["The mobility is the ordered model's. Order can split the bands' edges, and scattering by disorder is left out, so the disordered alloy's may be several times lower.", "The conductivity mass is the harmonic mean over three axes.", "Values without an axis are means over directions.", "The acoustic phonons' share is that of the resistivity's mean over directions, on the coarser mesh of wavevectors.", "The remaining notes are on the crystal's structure and ground state.", "The gap in r²SCAN is typically 20 to 30% too narrow, by our tests."], "structure": {"cell": {"a": 3.929, "c": 5.559}, "sites": [["Ga", "2g", 0, 0.5, 0.2585], ["As", "1a", 0, 0, 0], ["P", "1c", 0.5, 0.5, 0.5]], "relaxed_in": "r²SCAN", "starting_structure": "an ordered model of a disordered alloy, made by putting other elements into a structure from the Materials Project or the Crystallography Open Database and relaxing it with the learned potential PET-OMat"}, "values": {"drift_mobility_300K_cm2_per_V_s": 490, "drift_mobility_by_axis_300K_cm2_per_V_s": {"a": 390, "c": 690}, "weighted_mobility_300K_cm2_per_V_s": 110, "diffusion_coefficient_300K_cm2_per_s": 13, "momentum_relaxation_time_300K_fs": 100, "acoustic_branches_share_of_resistance_to_nearest_5_percent": 20, "conductivity_mass_300K_in_electron_masses": 0.36, "conductivity_mass_by_axis_300K_in_electron_masses": {"a": 0.48, "c": 0.24}, "density_of_states_mass_of_all_valleys_300K_in_electron_masses": 0.36, "effective_density_of_states_300K_1e19_per_cm3": 0.54, "modelled_seebeck_coefficient_at_1e18_per_cm3_300K_microvolt_per_K": -320, "modelled_highest_power_factor_300K_microwatt_per_cm_K2": 13, "electronic_permittivity": 10.4, "static_permittivity": 12.5, "highest_phonon_energy_meV": 45}, "ground_state": {"method": "r²SCAN", "program": "our DFT code", "energy_above_hull_meV_per_atom": 8, "magnetic_order": "none"}, "repeats": [{"of": "full electron–phonon transport", "report": ["On PBEsol's own bands and permittivity, EPW gives the electrons a mobility of 8,700 cm²/(V s), against about 9,800 from ABINIT. It used Quantum ESPRESSO's phonons, and only ABINIT's quadrupoles. The correction to HSE06 wasn't repeated. With ABINIT's correction, EPW's value becomes 430, against 490.", "EPW ran on PBEsol's own bands with ABINIT's quadrupoles, and its mobility is scaled by ABINIT's correction to HSE06, so those two are unchecked. So is all but the mobility in a weighted mobility, a relaxation time or a power factor. EPW's phonons between the calculated wavevectors weren't tested, and it leaves out any that are imaginary."]}], "notes_on_the_results": {"notes": ["The electrons lie in one valley at M. The band's next minimum is 0.06 eV further from the gap, in one valley at Γ. HSE06 can misplace one valley against another by 0.1 eV, which could change the mobility severalfold.", "The permittivities are PBEsol's, with its gap widened by 0.89 eV, as much as HSE06 widens it between PBEsol's edges. 1/ε∞ − 1/ε₀, together with the polar phonons' energy, sets how strongly those of long wavelength scatter. At shorter wavelengths the scattering keeps more of PBEsol's own screening.", "The Seebeck coefficient and the power factor are from a model with these carriers alone, in which the conductivity is a power of the energy, fitted to the Boltzmann equation's solution. The power factor is the highest within the doping that the model covers, at about 7 × 10¹⁸ per cm³. The model leaves out scattering by dopants, screening by their carriers, and phonon drag. In our tests on 19 samples of seven crystals, within the doping that it covers, the model gave 0.3 to 1.4 times the measured Seebeck coefficients, and typically 0.8 times. It gave 1.2 to 6 times four measured power factors.", "With PBEsol's own bands (conductivity mass 0.08 mₑ) and electronic permittivity (12.7), the mobility would be about 20 times as high. On PBEsol's own bands the main kind of valley holds only 0% of the electrons, so the result rests on HSE06's offsets between the valleys. With a third as many wavevectors for the carriers, the mobility is 8% higher. That is for the mean. The coarser mesh gives 410 in the basal plane and 770 along c."]}, "run_times": {"this_property": ["ABINIT, PBEsol search for band valleys with its ground state (4 atoms): 2.2 min on 32 vCPUs (Intel Xeon).", "ABINIT, PBEsol DFPT electron–phonon coupling with its ground state and iterative Boltzmann mobilities (4 atoms, 48-point q-mesh, k-meshes up to 58×58×54 near the band edge): 20 min on 60 vCPUs (Intel Xeon)."]}}